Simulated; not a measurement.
{"formula": "Zr2NbB6", "space_group": "P6/mmm", "property": "orbital make-up of the electronic states", "method": {"name": "r²SCAN, with Löwdin's projections of the states", "program": "our DFT code", "known_error": "In our tests on 61 crystals, our DFT code and VASP agreed within 0.05 eV on a centre and 1 point on a share nine times in ten, but another choice of orbitals often changes a share by 10 to 60% of itself, and typically moves a centre by 0.1 eV, or by 0.3 for an early metal's d and 0.7 for a metal's p."}, "notes": ["Our DFT code projects the states on free atoms' orbitals, made orthogonal by Löwdin's method, and our own script averages over energy, so counts and shares are approximate.", "A shell's centre is the mean energy of the middle 80% of its filled states, over all its element's atoms, and its marks are the means around their 10% and 90% points. Its count includes its share of the bonds, so a formally empty shell has one too.", "Energies are from the Fermi level, and states are counted down to −17 eV. A shell may have gaps between its marks, so its centre is a mean and needn't be a level. Weight in a distant band can pull a mark far out, and the centre too.", "Densities of states are of both spins, and are converged to about 5%, except beside narrow peaks and in dips. Those at the Fermi level are averaged over about 0.1 eV, so beside a steep edge they take in its tail.", "The rest of the states lies in shells that aren't named, such as most elements' outer s, or in no orbital, as between the atoms. Most metals' empty p shells aren't projected on, so their neighbours' counts and shares take in part of that weight."], "structure": {"cell": {"a": 5.441, "c": 3.477}, "sites": [["Zr", "2c", "1/3", "2/3", 0], ["Nb", "1a", 0, 0, 0], ["B", "6k", 0.3306, 0, 0.5]], "relaxed_in": "r²SCAN", "starting_structure": "a calculated one from the Alexandria database"}, "values": {"filled_shells": {"Zr 4d": {"electrons_per_atom": 3.0, "centre_eV": -4.22, "lower_mark_eV": -9.7, "upper_mark_eV": -1.2}, "Nb 4d": {"electrons_per_atom": 4.0, "centre_eV": -4.11, "lower_mark_eV": -9.2, "upper_mark_eV": -1.1}, "B 2p": {"electrons_per_atom": 2.5, "centre_eV": -5.43, "lower_mark_eV": -9.9, "upper_mark_eV": -2.9}}, "states_at_the_fermi_level_per_eV_per_atom": 0.21, "mean_states_per_eV_per_atom_in_ranges_from_the_fermi_level": {"−1.5 to 0 eV": 0.11, "−0.3 to 0 eV": 0.19, "0 to 0.3 eV": 0.26, "0 to 1.5 eV": 0.33}, "shares_at_the_fermi_level_percent": {"Zr 4d": 39, "Nb 4d": 35, "B 2p": 24, "the rest": 3}, "states_at_the_fermi_level_per_eV_per_atom_of_its_element": {"Zr 4d": 0.38, "Nb 4d": 0.67, "B 2p": 0.077}}, "ground_state": {"method": "r²SCAN", "program": "our DFT code", "energy_above_hull_meV_per_atom": 7, "magnetic_order": "none"}, "notes_on_the_results": {"notes": ["Within 1.5 eV of the Fermi level the density of states, per eV and atom and averaged over about 0.1 eV, is highest (0.39) at +1.05 eV. Within 1.5 eV of the Fermi level it is lowest (0.053) at −1.00 eV."]}, "run_times": {"this_property": ["Our DFT code, r²SCAN single point with density of states (9 atoms, 640 k-points, 3,724-point k-mesh for the density of states): 24 s on 4 vCPUs (AMD EPYC)."]}}